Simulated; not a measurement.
{"formula": "PoCl6F2", "space_group": "P-1", "property": "refractive index and optical absorption", "method": {"name": "r²SCAN+rVV10 by independent particles, moved to HSE06's gap, without excitons, local fields, phonons or spin–orbit coupling", "program": "dft", "known_error": "In our tests on 54 crystals with direct gaps over 1.2 eV, it missed the refractive index measured below the gap by 3% on average, while Abbe numbers were about a quarter too high, and absorption near the edge was often only half the measured."}, "notes": ["Local fields would lower the index and the absorption most for light polarised perpendicular to its chains. If p, d or f levels of Po form a band edge, spin–orbit coupling mixes them, which can brighten a weak or forbidden transition, though not one that parity forbids, and can shrink the spread between polarisations.", "The onsets share the error of HSE06's gap. We have no test against measurement on compounds of Po or At, and in our tests on 56 of Tl, Pb or Bi, HSE06 without spin–orbit coupling missed the measured gap by 0.5 eV on average, and was usually too wide.", "The remaining notes are on the crystal's structure and ground state.", "Nearly all the compounds of Po from which the hull is built are copies of like elements' compounds, so a missing competing phase is likelier than usual.", "The ground state's two gaps alone don't show whether spin–orbit coupling has inverted the bands.", "Without spin–orbit coupling, the gap in r²SCAN+rVV10 of a compound of Pb, Bi or Po can be far wider than the real one, as it is in PbTe and Bi₂Te₃.", "With spin–orbit coupling a gap in r²SCAN+rVV10 is usually too narrow, unless the bands are inverted, so it needn't be nearer the real one than the gap without."], "caution": "Some of these results are doubtful; see the notes after them.", "structure": {"cell": {"a": 3.747, "b": 8.098, "c": 7.545, "alpha": 77.85, "beta": 86.06, "gamma": 76.89}, "sites": [["Po", "1a", 0, 0, 0], ["Cl", "2i", 0.0628, 0.5455, 0.3695], ["Cl", "2i", 0.0761, 0.904, 0.6107], ["Cl", "2i", 0.1898, 0.6856, 0.9655], ["F", "2i", 0.4836, 0.0731, 0.8362]], "relaxed_in": "r²SCAN+rVV10", "starting_structure": "a guess, made by putting other elements into another crystal's structure, with its cell estimated from like compounds, by learned potentials and a fit to DFT's volumes"}, "values": {"refractive_index_at_long_wavelengths": 2.06, "electronic_permittivity": 4.26, "refractive_index_at_589_nm": 2.22, "refractive_index_at_589_nm_by_polarisation": {"at 3° from a": 1.77, "at 31° from b": 2.22, "at 38° from c": 2.59}, "birefringence_at_long_wavelengths": 0.635, "birefringence_at_589_nm": 0.823, "abbe_number": null, "onset_of_direct_absorption_at_1_per_μm_eV": 2.04, "onset_above_band_gap_eV": 0.41, "onset_of_direct_absorption_at_10_per_μm_eV": 3.45, "direct_absorption_at_589_nm_per_μm": 1.1, "efficiency_of_an_ideal_solar_cell_0.5_μm_thick_by_direct_absorption_percent": 15.7}, "ground_state": {"method": "r²SCAN+rVV10", "program": "dft", "energy_above_hull_meV_per_atom": 116, "magnetic_order": "none"}, "notes_on_the_results": {"notes": ["Every transition is moved up by 0.77 eV, which makes the least direct gap 1.63 eV, as in HSE06. That is also its band gap.", "The transition across r²SCAN+rVV10's least direct gap, at Γ, is weak: its Kane energy 2|p|²/m is 0.02 eV, as a mean over polarisations. The first transition at that point whose mean Kane energy is 1 eV or more lies 2.64 eV higher.", "Direct absorption that is under 1 per μm, but can still matter in a thick piece, begins at the least direct gap of 1.63 eV.", "Some polarisation reaches 1 per μm at 2.00 eV, and at 3.33 eV all of them do, a spread of 1.33 eV. The first polarisation lies at 13° from c and the last at 3° from a, 85° apart. In between, the strongest absorption falls back to 1.5 per μm, at 2.26 eV.", "Up to 9 eV, the mean ε₂, smoothed by 0.1 eV, has peaks of 5.7 at 4.3 eV, 5.3 at 5.8 eV and 1.6 at 8.3 eV.", "Light of 589 nm lies above the direct gap, so the index there is the real part of a complex one, which we haven't tested and which can change fast with the wavelength. The mean index rises by 0.0633 from 656 to 486 nm, for an Abbe number of 19.2, which doesn't count, since the crystal absorbs at or near those wavelengths.", "Sunlight (AM1.5G) offers 24.5 mA/cm² above the band gap of 1.63 eV, of which a film 500 nm thick on a mirror, with no reflection at its front, absorbs 12.9. With only the radiative loss of a perfect absorber with that gap, a film's efficiency would be 15.7%.", "Spin–orbit coupling, which is left out, narrows the least direct gap by 0.38 eV, and may move the onsets by as much. The absorption at 589 nm could then be much stronger. A solar cell's efficiency could be far from this one."]}, "run_times": {"this_property": ["HSE06 single point with band energies (9 atoms, 72 k-points, bands at 4 k-points): 34 s on 16 vCPUs (Intel Xeon).", "r²SCAN+rVV10 single point with independent-particle optics, 2 runs (9 atoms, 160 k-points): 20 s (1 k-point for the optics, 14 empty bands) and 3.2 min (41 empty bands, k·p interpolation between the k-points) on 16 vCPUs (Intel Xeon).", "Together these used 66 vCPU-minutes."]}}